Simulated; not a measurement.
{"formula": "FePO4", "space_group": "Cmcm", "property": "dielectric response", "method": {"name": "PBEsol+U (U = 3.5 eV on Fe) perturbation theory, at 0 K, in its magnetic order", "program": "dft", "known_error": "In our tests of PBEsol on magnetic insulators, nearly all with a U, the electronic permittivity was typically 17% above the measured one (17 crystals, whose mean errors ran from 5 to 40%), and the static one typically 15% off, mostly too high, and at worst by about 43% (19, many measured at room temperature)."}, "notes": ["The indices and the reflectance, at normal incidence, hold well below the gap and above the vibrations, and the polarisability is by Clausius and Mossotti's relation. A single permittivity is a mean over directions, and the single index and the reflectance follow from the mean electronic permittivity. The principal indices are listed lowest first, and the birefringence is their spread.", "Tensors have x along a and y in the plane of a and b, and a Born tensor is that of the atom at its site's listed position, with a row for each direction of the field. An element's sites are numbered in the structure's order.", "The listed frequencies are harmonic, at Γ and transverse, with each degenerate set given once. Stability away from Γ wasn't calculated.", "The remaining notes are on the crystal's structure and ground state.", "In our tests on oxides, the gap in r²SCAN with a U missed measured ones by 0.5 eV on average, and was about as often too wide as too narrow.", "r²SCAN+U can choose the wrong magnetic order, or give one to a crystal that really has none."], "caution": "The crystal's structure or ground state is in some doubt; see the notes after the results.", "structure": {"cell": {"a": 5.233, "b": 7.805, "c": 6.363}, "sites": [["Fe", "4a", 0, 0, 0], ["P", "4c", 0, 0.3491, 0.25], ["O", "8f", 0, 0.2423, 0.0511], ["O", "8g", 0.2432, 0.4659, 0.25]], "relaxed_in": "r²SCAN+U (U = 2.5 eV on Fe)", "starting_structure": "a calculated one from the Materials Project"}, "values": {"static_permittivity": 14.7, "electronic_permittivity": 4.75, "ionic_permittivity": 9.95, "refractive_index": 2.18, "principal_refractive_indices": [2.076, 2.165, 2.291], "birefringence": 0.215, "reflectance_below_the_gap": 0.138, "electronic_polarisability_Å3_per_formula_unit": 8.65, "static_permittivity_tensor": [[15.2, 0, 0], [0, 12.6, 0], [0, 0, 16.4]], "electronic_permittivity_tensor": [[4.31, 0, 0], [0, 5.25, 0], [0, 0, 4.69]], "born_charges_e": [{"site": "Fe", "mean": 3.87, "tensor": [[3.23, 0, 0], [0, 4.3, -0.84], [0, 0.87, 4.1]]}, {"site": "P", "mean": 4.52, "tensor": [[4.92, 0, 0], [0, 5.02, 0], [0, 0, 3.62]]}, {"site": "O1", "mean": -1.99, "tensor": [[-1.14, 0, 0], [0, -2.95, -0.91], [0, -1.13, -1.88]]}, {"site": "O2", "mean": -2.21, "tensor": [[-2.93, -0.97, 0], [-1.15, -1.71, 0], [0, 0, -1.98]]}], "infrared_active_frequencies_cm-1": [155, 174, 180, 250, 272, 369, 373, 458, 499, 513, 614, 870, 902, 1014, 1038], "permittivity_that_each_adds": [2.67, 1.19, 0.07, 1.82, 0.98, 0.17, 0.85, 0.79, 0.05, 0.02, 0.1, 0.56, 0.15, 0.32, 0.22], "other_optical_frequencies_cm-1": [122, 176, 209, 233, 247, 274, 301, 408, 415, 418, 434, 509, 512, 615, 877, 909, 1008, 1100], "highest_polar_longitudinal_frequency_cm-1": 1138}, "measured": ["Measured on FePO4 (heterosite, Pnma): refractive index 1.86 (at 589 nm, least principal value, natural mineral, may contain Mn).", "Measured on FePO4 (heterosite, Pnma): refractive index 1.89 (at 589 nm, middle principal value, natural mineral, may contain Mn)."], "ground_state": {"method": "r²SCAN+U", "program": "dft", "energy_above_hull_meV_per_atom": 0, "magnetic_order": "antiferromagnetic"}, "notes_on_the_results": {"notes": ["Perturbation theory here doesn't take r²SCAN+U with spin, so the crystal was relaxed again in PBEsol+U, with a U of 3.5 eV on Fe. These results are for that crystal, and the structure that is given is the one from which it began. The new cell is 0.4% larger, and its gap on the k-mesh is 1.81 eV.", "Of the 9.95 that the ions add to the mean permittivity, 2.67 comes from the vibration at 155 cm⁻¹ (kinetic energy 65% Fe, 20% O and 15% P), 1.82 from that at 250 cm⁻¹ (63% O and 36% Fe) and 1.19 from that at 174 cm⁻¹ (78% O and 21% Fe). The polar vibrations' mean frequency, weighted by what each adds and taken over inverse squares, is 219 cm⁻¹.", "The lowest optical vibration's kinetic energy is 100% Fe, and the highest one's 59% O and 41% P.", "The structure's symmetry forbids piezoelectricity.", "The remaining notes are on the crystal's structure and ground state.", "In rougher runs, whose k-points may differ, another magnetic order has nearly the lowest one's energy, and a gap in r²SCAN+U that is about 0.3 eV narrower."]}, "run_times": {"this_property": ["PBEsol+U single point, 2 runs (12 atoms, spin-polarised): 16 s (72 k-points) and 53 s (320 k-points) on 4 vCPUs (Intel Xeon).", "PBEsol+U relaxation (12 atoms, 72 k-points, spin-polarised, 6 steps): 42 s on 4 vCPUs (Intel Xeon).", "PBEsol+U single point with band energies, 2 runs (12 atoms, 320 k-points, spin-polarised): 10 s (bands at 13 k-points) and 14 s (bands at 112 k-points) on 16 vCPUs (AMD EPYC).", "PBEsol+U DFPT Γ-point phonons, permittivity and Born charges with their ground state (12 atoms, 128 k-points, 512-point k-mesh for the field's response in a reduced basis, spin-polarised): 10 min on 16 vCPUs (Intel Xeon).", "Together these used 3.0 vCPU-hours."]}}